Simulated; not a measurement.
{"formula": "Mg6AuZn5", "space_group": "P2/m", "property": "orbital make-up of the electronic states", "method": {"name": "r²SCAN, with Löwdin's projections of the states", "program": "our DFT code", "known_error": "In our tests on 61 crystals, our DFT code and VASP agreed within 0.05 eV on a centre and 1 point on a share nine times in ten, but another choice of orbitals often changes a share by 10 to 60% of itself, and typically moves a centre by 0.1 eV, or by 0.3 for an early metal's d and 0.7 for a metal's p."}, "notes": ["Our DFT code projects the states on free atoms' orbitals, made orthogonal by Löwdin's method, and our own script averages over energy, so counts and shares are approximate.", "A shell's centre is the mean energy of the middle 80% of its filled states, over all its element's atoms, and its marks are the means around their 10% and 90% points. Its count includes its share of the bonds, so a formally empty shell has one too.", "In our tests against measurement (in arXiv:1505.05245 and arXiv:2007.11150), r²SCAN put the d states of Zn and Cd 1.6 to 3.2 eV too high.", "Energies are from the Fermi level, and states are counted down to −12 eV, or −17 for Zn 3d. A shell may have gaps between its marks, so its centre is a mean and needn't be a level. Weight in a distant band can pull a mark far out, and the centre too.", "Densities of states are of both spins, and are converged to about 5%, except beside narrow peaks and in dips. Those at the Fermi level are averaged over about 0.1 eV, so beside a steep edge they take in its tail.", "These states are calculated without spin–orbit coupling, which would split Au 5d."], "caution": "Some of these results are doubtful; see the notes after them.", "structure": {"cell": {"a": 4.606, "b": 6.541, "c": 7.249, "beta": 107.72}, "sites": [["Mg", "2i", 0, 0.2467, 0], ["Mg", "4o", 0.3409, 0.2494, 0.6701], ["Au", "1d", 0.5, 0, 0], ["Zn", "1e", 0.5, 0.5, 0], ["Zn", "2m", 0.1631, 0, 0.3415], ["Zn", "2n", 0.1599, 0.5, 0.3351]], "relaxed_in": "r²SCAN", "starting_structure": "a calculated one from the Alexandria database"}, "values": {"filled_shells": {"Au 5d": {"electrons_per_atom": 9.8, "centre_eV": -5.32, "lower_mark_eV": -5.9, "upper_mark_eV": -4.4}, "Zn 3d": {"electrons_per_atom": 10.0, "centre_eV": -7.74, "lower_mark_eV": -7.9, "upper_mark_eV": -7.6}}, "states_at_the_fermi_level_per_eV_per_atom": 0.27, "mean_states_per_eV_per_atom_in_ranges_from_the_fermi_level": {"−1.5 to 0 eV": 0.29, "−0.3 to 0 eV": 0.28, "0 to 0.3 eV": 0.29, "0 to 1.5 eV": 0.29}, "shares_at_the_fermi_level_percent": {"Au 5d": 1, "Zn 3d": 1, "the rest": 98}, "states_at_the_fermi_level_per_eV_per_atom_of_its_element": {"Au 5d": 0.042, "Zn 3d": 0.004}}, "ground_state": {"method": "r²SCAN", "program": "our DFT code", "energy_above_hull_meV_per_atom": 79, "magnetic_order": "none"}, "notes_on_the_results": {"notes": ["Within 1.5 eV of the Fermi level the density of states, per eV and atom and averaged over about 0.1 eV, is highest (0.31) at +0.80 eV. Within 1.5 eV of the Fermi level it is lowest (0.27) at −0.05 eV.", "The rest of the states lies in shells that aren't named, such as most elements' outer s, or in no orbital, as between the atoms. At the Fermi level it is so large that the named shells are a poor description. Most metals' empty p shells aren't projected on, so their neighbours' counts and shares take in part of that weight."]}, "run_times": {"this_property": ["Our DFT code, r²SCAN single point with density of states (12 atoms, 240 k-points, 1,500-point k-mesh for the density of states): 48 s on 16 vCPUs (AMD EPYC)."]}}